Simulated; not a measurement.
{"formula": "Tl2CrCl5", "space_group": "P4/mmm", "property": "magnetocrystalline anisotropy and orbital moments", "method": {"name": "r²SCAN with spin–orbit coupling, in the projected form, by second variation", "program": "dft", "known_error": "On insulators with first-row d³ or high-spin d⁵ ions in our tests, it missed the measured anisotropy by up to 0.35 meV per magnetic atom. On eight of those in the DFT code, second variation missed by up to 0.13 meV, which was half of that crystal's measured value, and gave the wrong sign for one with a tiny anisotropy. r²SCAN has no unique form for spins that can tilt. On 60 random magnets with small cells, in the DFT code but with older PAW data and coarser k-meshes, the spin–orbit part in its multicollinear form, which we trust less, differed from the projected form's by a median of 21%, and had the other sign for 6. In the projected form, second variation came within 10% of self-consistent runs for 56 of the 58 of those that had both."}, "notes": ["Spin–orbit coupling is added to the collinear state by second variation. In r²SCAN the spin moments within atomic spheres are Cr ±2.66 μB. This calculation leaves out the U, so its moments and gap differ from the ground state's. Without spin–orbit coupling, and on a rough k-mesh, the gap is about 1.5 eV.", "With so heavy an element, second variation can be a third off a self-consistent result.", "The anisotropy is for 0 K, and includes the dipolar energy. We haven't tested the orbital moments against measurements.", "The remaining notes are on the crystal's structure and ground state.", "In our tests on five chlorides and bromides, the gap in r²SCAN with a U was up to 1.5 eV too narrow.", "r²SCAN+U+rVV10 can choose the wrong magnetic order, or give one to a crystal that really has none."], "caution": "Some of these results are doubtful; see the notes after them.", "structure": {"cell": {"a": 6.885, "c": 4.688}, "sites": [["Tl", "2e", 0, 0.5, 0.5], ["Cr", "1a", 0, 0, 0], ["Cl", "1b", 0, 0, 0.5], ["Cl", "4j", 0.2405, 0.2405, 0]], "relaxed_in": "r²SCAN+U+rVV10 (U = 1 eV on Cr)", "starting_structure": "a calculated one, made by putting other elements into a structure from the Materials Project or the Crystallography Open Database and relaxing it with the learned potential PET-OMat"}, "values": {"anisotropy_constant_MJ_per_m3": -0.01, "anisotropy_energy_meV_per_magnetic_atom": -0.014, "easy_plane_at_right_angles_to": "c", "direction_is_clear_of_the_known_error": false, "orbital_moments_μB": {"spins along c": {"Cr": -0.013}, "spins along a": {"Cr": -0.019}}}, "ground_state": {"method": "r²SCAN+U+rVV10", "program": "dft", "energy_above_hull_meV_per_atom": 53, "magnetic_order": "antiferromagnetic"}, "notes_on_the_results": {"notes": ["In the calculated order, spins are opposed in all of the Cr–Cr pairs at 4.69 Å. The real crystal's pattern can be another.", "The spins come out lying in the plane at right angles to c. Along c they cost 0.0139 meV per magnetic atom more, so K = −0.0100 MJ/m³, to within about 0.0001 from the k-points and their smearing. K is less than semilocal functionals usually miss by in an insulator, so which direction is easier isn't settled.", "In meV per magnetic atom, the energy along a less that along c is made of −0.0055 from spin–orbit coupling in second variation and −0.0084 from the dipolar fields between the atoms (without a sample's shape). Half the change in each element's spin–orbit energy is Tl −0.0063, Cr −0.0107, Cl +0.0098. That splits what two elements cause together equally between them, and would add up to the first part if second order were exact.", "Orbital moments are means over a site's atoms, projected on orthogonalised (Löwdin) atomic orbitals, in second variation, and positive where parallel to the atom's spin.", "The dipolar part is summed over the spin density of the run without spin–orbit coupling. It leaves out each atom's field on itself, taking an atom to be all the points that lie nearest to it. With touching spheres as the atoms, it would be −0.0080 meV per magnetic atom, in place of −0.0084.", "In its projected form, r²SCAN sees the spin density only along the direction that is being tested, so a tilt of the spins away from that direction has no exchange field.", "The finest k-mesh has 216 points, with a smearing of 0.05 eV. The directions are compared by their free energies at that smearing. The PAW data and the cutoff, of 528 eV, are the defaults of the DFT code."]}, "run_times": {"this_property": ["r²SCAN single point (16 atoms, 3×3×3 k-mesh, spin-polarised): 10 s on 4 vCPUs (Intel Xeon).", "NumPy and SciPy, dipolar sum over the spin density: 9 s on 4 vCPUs (Intel Xeon).", "r²SCAN single point with force-theorem magnetic anisotropy, continued from the converged state (16 atoms, 3×3×3 k-mesh, 6×6×6 k-mesh for the non-self-consistent bands, spin-polarised): 84 s on 4 vCPUs (Intel Xeon).", "Together these used 6.9 vCPU-minutes."]}}